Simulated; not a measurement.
{"material": "amorphous SiO₂/largely crystalline HfO₂ with an oxide layer of 75% P and 25% Zr", "family": "dipole layers between amorphous silica and largely crystalline hafnia", "design": {"dopant": "Zr", "codopant": "P", "share": 75}, "added_cations_1e14_per_cm2": {"P": 5.44, "Zr": 1.81}, "method": "Learned potentials made this structure. NEP89 quenched the two films, and PET-MAD relaxed them, and then, with every mass set to 25 u, melted the middle of the stack at 5000 K, held it at 3200 K for 4.5 ps, cooled it to 1400 K in 9 ps and then to 100 K, and relaxed it. r²SCAN at 500 eV (PAW, Γ point, dipole correction) then relaxed it for up to 12 steps, towards 0.12 eV/Å. Atoms tagged 0 stayed where the potentials put them, and those tagged 2 moved as one body. The undoped stacks' and crystalline oxides' values were calculated beforehand in the DFT code, with the same PAW files. A threshold shift is the vacuum step of a blank, which is the same stack with a layer of HfO₂, less this stack's. In trials with P alone, no chain of bonds joined the silica to the hafnia in 3 of 16 cells. The shift of such a cell is that of two separate faces with the oxide between them, and not of a bonded gate stack.", "check_against_measurements": "This method missed its check: for six elements, differences between mean shifts were 0.32 V off, where 0.25 was allowed and predicting no change gives 0.44. That supports a large change's direction, and not its size. The other quantities are unchecked. No measured shift was compared for P. No measured shift was compared for Zr.", "limits": "There is no silicon channel, gate metal or fixed charge, and the layer was put at the interface by hand. The potentials have no explicit long-range electrostatics. PET-MAD's energies favour large dipoles more than r²SCAN's do, so it probably exaggerates differences between layers. The slab's free faces can set its gap. The melt's height is fixed by an assumed volume for each oxide, which the added thickness mostly repeats.", "note": "This is one small glass. Its step scatters from glass to glass by 0.6 to 1.2 V, depending on the layer, so only the mean of many is a prediction. A state's shares are as the DFT code divides it among the atoms, and another division would give other shares.", "zero_of_the_shifts": "The blank only adds HfO₂ to HfO₂, which should shift nothing, yet its vacuum step lies 0.26 ± 0.05 V from that of the stack with no layer, for an unknown cause. So the zero of these shifts is unsure by about that much, and those from the blank were mostly more negative than the measured ones.", "threshold_shift_of_all_cells_V": {"mean": -0.471, "standard_error": 0.108, "cells": 128, "mean_from_the_stack_with_no_layer": -0.206}, "r2SCAN": {"vacuum_step_hafnia_less_silica_eV": 1.654, "slab_gap_eV": 2.424, "highest_filled_state_shares": {"O": 0.96, "Si": 0.0, "Hf": 0.04, "P": 0.0, "Zr": 0.0}, "lowest_empty_state_shares": {"O": 0.66, "Si": 0.31, "Hf": 0.0, "P": 0.01, "Zr": 0.02}, "threshold_shift_V": -3.204, "largest_force_left_eV_per_angstrom": 0.428, "dopants": {"P": {"effective_coordination_number": 3.88, "oxygen_bond_angstrom": 1.539, "share_of_its_oxygens_on_Si": 0.35, "share_of_its_oxygens_on_Hf": 0.39}, "Zr": {"effective_coordination_number": 4.2, "oxygen_bond_angstrom": 2.009, "share_of_its_oxygens_on_Si": 0.33, "share_of_its_oxygens_on_Hf": 0.33}}, "Si_O_Si_bridges": 41, "oxygens_on_one_Si": 14, "O_O_bonds": 0}, "structure_from_the_learned_potentials": {"cell_angstrom": [10.5, 10.5, 30.0], "elements": "O O Si O O O O O O O Si O O O Si Si O O Si Si O O Si Si O O Si O Si Si O Si Si Si Si Si O Si Si O Si O Si O O O O O Si O O O O O O Si O O O O O O O Si O O Si O O O O O Hf O O Hf O O O O O Hf Hf Hf O Hf O O O O Hf O O O Hf O O Hf Hf O O O O O O O Hf O O O Hf Hf Hf O O O O O O O O Hf O O O Hf Hf Hf O Hf O Hf O O Hf O O O O Hf Hf Hf O O O P O O O O O O O O O O O Zr P Zr P P P O O O O O P O O", "tags": "010111010010110100001001011111000111000000000101000011110111110111111000211212212211112222212211112211211212211121122121221121121222211211221221111111111111111111111111111", "positions_angstrom": [[8.918, 8.432, 8.338], [3.133, 0.553, 12.231], [9.775, 1.052, 7.104], [7.494, 9.784, 10.058], [0.86, 0.307, 10.788], [5.453, 0.417, 11.141], [4.837, 8.443, 7.936], [1.934, 7.165, 13.249], [6.283, 1.078, 8.551], [0.777, 1.049, 6.516], [6.646, 10.223, 14.982], [5.702, 6.305, 5.507], [9.988, 2.654, 10.711], [4.967, 6.25, 9.859], [7.134, 6.383, 6.379], [1.926, 0.572, 13.371], [3.78, 4.45, 5.252], [2.109, 9.531, 5.392], [1.842, 8.138, 6.233], [5.511, 2.351, 7.906], [8.08, 0.155, 15.591], [2.535, 3.349, 7.206], [4.111, 5.93, 5.903], [8.556, 3.354, 10.382], [6.579, 3.515, 7.683], [0.992, 9.759, 13.062], [0.348, 1.54, 9.918], [2.693, 0.584, 14.826], [0.607, 9.416, 11.52], [8.565, 8.546, 9.911], [4.159, 5.885, 7.527], [8.142, 3.76, 7.405], [2.794, 3.078, 8.775], [0.836, 3.151, 14.396], [4.051, 5.078, 10.609], [0.721, 6.0, 13.543], [8.94, 2.442, 6.804], [2.239, 0.499, 6.09], [9.228, 8.556, 6.747], [8.087, 7.658, 5.978], [5.133, 6.892, 8.37], [8.111, 5.044, 6.38], [3.501, 2.99, 5.941], [4.367, 2.756, 8.975], [4.866, 2.257, 6.432], [10.006, 3.168, 15.253], [2.849, 6.98, 5.584], [8.253, 4.551, 11.442], [3.508, 9.333, 8.265], [3.264, 0.193, 7.371], [6.653, 6.576, 7.922], [2.259, 8.384, 7.802], [9.678, 8.945, 11.033], [1.14, 4.438, 13.419], [4.842, 4.021, 11.55], [4.036, 10.092, 11.315], [0.204, 7.961, 6.29], [2.837, 4.44, 9.711], [7.436, 2.107, 10.636], [8.21, 7.049, 10.464], [6.244, 4.215, 14.259], [1.012, 1.892, 13.342], [8.663, 4.085, 8.916], [6.71, 0.7, 10.079], [3.544, 9.782, 9.812], [10.057, 6.283, 12.394], [8.56, 6.13, 11.769], [1.726, 2.085, 9.347], [0.463, 6.3, 15.042], [9.102, 10.183, 6.495], [2.8, 1.732, 5.159], [9.939, 0.973, 8.724], [10.321, 8.129, 24.414], [5.084, 10.466, 21.243], [8.143, 8.232, 20.799], [6.82, 2.881, 24.417], [3.262, 9.709, 18.601], [1.573, 4.174, 24.789], [3.32, 1.405, 23.027], [3.76, 6.247, 18.817], [10.319, 9.38, 22.831], [3.32, 2.879, 24.415], [10.358, 1.352, 19.974], [10.116, 8.611, 20.85], [7.366, 10.064, 18.522], [9.943, 7.055, 16.543], [8.571, 1.735, 24.841], [3.32, 6.656, 23.029], [6.822, 6.655, 23.029], [8.569, 9.424, 24.789], [8.571, 5.543, 23.316], [8.474, 5.516, 21.187], [10.321, 6.658, 23.025], [1.569, 1.733, 24.839], [9.053, 10.218, 17.271], [1.326, 0.254, 21.145], [6.356, 4.105, 19.935], [6.455, 8.39, 17.813], [3.321, 8.13, 24.416], [5.07, 1.733, 24.84], [2.087, 8.329, 20.4], [1.668, 5.502, 21.197], [10.32, 1.407, 23.028], [7.483, 3.148, 18.058], [8.371, 8.163, 17.345], [5.071, 6.983, 24.841], [4.998, 4.82, 18.414], [6.82, 9.379, 22.832], [10.32, 4.13, 22.834], [9.566, 1.478, 18.076], [6.936, 10.063, 20.534], [10.313, 4.894, 20.459], [6.822, 8.128, 24.416], [1.107, 7.091, 17.665], [3.882, 2.611, 14.041], [5.066, 4.174, 24.789], [8.567, 4.175, 24.791], [8.798, 3.008, 20.249], [6.821, 1.406, 23.029], [8.884, 0.207, 21.093], [8.573, 6.983, 24.841], [5.07, 0.293, 23.316], [8.85, 5.432, 16.67], [10.309, 6.864, 20.043], [3.32, 4.13, 22.831], [3.236, 10.217, 20.513], [6.881, 6.588, 20.519], [1.569, 0.294, 23.313], [5.038, 6.12, 21.213], [5.07, 5.544, 23.316], [5.07, 9.424, 24.789], [8.569, 0.294, 23.316], [6.82, 4.128, 22.833], [6.554, 6.628, 15.167], [3.139, 6.643, 20.621], [1.568, 9.424, 24.787], [6.118, 0.966, 14.016], [10.413, 4.348, 18.565], [3.32, 9.378, 22.832], [10.32, 2.879, 24.417], [1.506, 8.896, 18.145], [1.57, 5.544, 23.316], [1.569, 6.983, 24.841], [1.195, 2.995, 20.463], [3.88, 8.56, 12.087], [7.352, 2.936, 19.605], [4.188, 1.887, 16.496], [3.44, 1.733, 20.269], [5.869, 8.419, 19.772], [3.14, 6.179, 11.466], [6.478, 6.324, 18.526], [0.232, 9.318, 16.6], [4.332, 5.893, 14.165], [2.027, 2.91, 15.545], [5.834, 9.453, 16.17], [3.201, 3.695, 18.853], [6.792, 8.87, 13.876], [9.309, 3.618, 17.16], [3.274, 1.984, 15.376], [5.541, 2.742, 13.11], [2.708, 7.52, 11.985], [5.458, 5.404, 14.96], [2.413, 2.552, 19.503], [8.807, 7.694, 14.737], [10.399, 9.72, 19.162], [1.587, 1.594, 18.615], [7.454, 6.652, 12.876], [5.193, 4.967, 16.405], [7.449, 7.501, 14.188], [6.737, 1.626, 20.003], [1.667, 8.219, 11.043]]}, "structure_after_r2SCAN": {"cell_angstrom": [10.5, 10.5, 30.0], "elements": "O O Si O O O O O O O Si O O O Si Si O O Si Si O O Si Si O O Si O Si Si O Si Si Si Si Si O Si Si O Si O Si O O O O O Si O O O O O O Si O O O O O O O Si O O Si O O O O O Hf O O Hf O O O O O Hf Hf Hf O Hf O O O O Hf O O O Hf O O Hf Hf O O O O O O O Hf O O O Hf Hf Hf O O O O O O O O Hf O O O Hf Hf Hf O Hf O Hf O O Hf O O O O Hf Hf Hf O O O P O O O O O O O O O O O Zr P Zr P P P O O O O O P O O", "tags": "010111010010110100001001011111000111000000000101000011110111110111111000211212212211112222212211112211211212211121122121221121121222211211221221111111111111111111111111111", "positions_angstrom": [[8.918, 8.432, 8.338], [3.042, 0.599, 12.198], [9.775, 1.052, 7.104], [7.477, 9.815, 10.013], [0.757, 0.381, 10.829], [5.392, 0.355, 11.047], [4.837, 8.443, 7.936], [1.864, 7.237, 13.259], [6.283, 1.078, 8.551], [0.777, 1.049, 6.516], [6.432, 10.611, 14.502], [5.702, 6.305, 5.507], [9.959, 2.728, 10.697], [4.908, 6.335, 9.862], [7.134, 6.383, 6.379], [1.834, 0.726, 13.346], [3.78, 4.45, 5.252], [2.109, 9.531, 5.392], [1.842, 8.138, 6.233], [5.511, 2.351, 7.906], [7.833, 0.59, 15.094], [2.535, 3.349, 7.206], [4.111, 5.93, 5.903], [8.507, 3.393, 10.398], [6.579, 3.515, 7.683], [0.9, 9.889, 13.121], [0.309, 1.598, 9.926], [2.602, 0.856, 14.787], [0.493, 9.515, 11.598], [8.538, 8.586, 9.906], [4.159, 5.885, 7.527], [8.142, 3.76, 7.405], [2.794, 3.078, 8.775], [0.614, 3.318, 14.222], [3.912, 5.212, 10.558], [0.565, 6.147, 13.526], [8.94, 2.442, 6.804], [2.239, 0.499, 6.09], [9.228, 8.556, 6.747], [8.087, 7.658, 5.978], [5.133, 6.892, 8.37], [8.111, 5.044, 6.38], [3.501, 2.99, 5.941], [4.367, 2.756, 8.975], [4.866, 2.257, 6.432], [9.694, 3.455, 14.888], [2.849, 6.98, 5.584], [8.16, 4.619, 11.422], [3.508, 9.333, 8.265], [3.264, 0.193, 7.371], [6.653, 6.576, 7.922], [2.259, 8.384, 7.802], [9.586, 9.0, 11.078], [1.047, 4.619, 13.336], [4.734, 4.162, 11.448], [3.961, 10.128, 11.304], [0.204, 7.961, 6.29], [2.786, 4.483, 9.626], [7.422, 2.128, 10.589], [8.181, 7.068, 10.357], [6.177, 4.605, 14.386], [0.899, 2.034, 13.213], [8.663, 4.085, 8.916], [6.678, 0.716, 10.092], [3.457, 9.782, 9.799], [9.957, 6.408, 12.316], [8.47, 6.216, 11.716], [1.708, 2.105, 9.35], [0.138, 6.508, 14.967], [9.102, 10.183, 6.495], [2.8, 1.732, 5.159], [9.939, 0.973, 8.724], [9.788, 9.078, 23.898], [4.554, 11.366, 20.7], [7.638, 9.1, 20.401], [6.287, 3.83, 23.9], [2.747, 10.57, 18.12], [1.04, 5.123, 24.272], [2.788, 2.354, 22.51], [3.337, 7.235, 18.364], [9.786, 10.329, 22.314], [2.788, 3.828, 23.898], [9.814, 2.186, 19.471], [9.588, 9.504, 20.393], [6.954, 10.718, 18.028], [9.561, 7.372, 16.435], [8.038, 2.684, 24.324], [2.788, 7.605, 22.512], [6.289, 7.604, 22.512], [8.036, 10.373, 24.272], [8.038, 6.492, 22.799], [7.99, 6.399, 20.664], [9.788, 7.607, 22.508], [1.036, 2.682, 24.322], [8.711, 10.79, 16.867], [0.787, 1.192, 20.632], [5.808, 4.798, 19.435], [6.074, 9.042, 17.387], [2.788, 9.078, 23.899], [4.537, 2.682, 24.324], [1.588, 9.229, 19.969], [1.117, 6.451, 20.661], [9.787, 2.356, 22.511], [6.926, 3.905, 17.473], [8.014, 8.714, 16.999], [4.538, 7.932, 24.324], [4.463, 5.693, 18.079], [6.287, 10.328, 22.315], [9.787, 5.079, 22.318], [9.018, 2.176, 17.574], [6.41, 10.887, 20.036], [9.787, 5.847, 19.888], [6.289, 9.077, 23.899], [0.868, 7.706, 17.279], [3.62, 2.981, 14.017], [4.533, 5.123, 24.272], [8.034, 5.124, 24.274], [8.297, 3.865, 19.6], [6.288, 2.355, 22.512], [8.374, 1.07, 20.568], [8.04, 7.932, 24.324], [4.538, 1.242, 22.799], [8.259, 5.891, 15.936], [9.78, 7.811, 19.424], [2.787, 5.078, 22.314], [2.706, 11.171, 19.993], [6.372, 7.476, 20.138], [1.036, 1.243, 22.797], [4.516, 6.863, 20.684], [4.537, 6.493, 22.8], [4.537, 10.372, 24.272], [8.036, 1.244, 22.799], [6.287, 5.077, 22.316], [6.217, 7.197, 14.847], [2.639, 7.543, 20.168], [1.036, 10.373, 24.27], [5.877, 1.368, 13.587], [9.76, 5.508, 17.889], [2.788, 10.327, 22.315], [9.788, 3.828, 23.9], [1.087, 9.532, 17.772], [1.037, 6.493, 22.8], [1.036, 7.932, 24.324], [0.576, 3.973, 19.888], [3.799, 8.602, 12.079], [6.827, 3.708, 19.012], [3.942, 2.34, 16.466], [2.845, 2.695, 19.761], [5.375, 9.21, 19.321], [2.907, 6.307, 11.281], [6.058, 7.072, 18.147], [-0.134, 9.91, 16.216], [4.36, 6.05, 13.564], [1.697, 3.095, 15.45], [5.5, 9.927, 15.625], [2.608, 4.668, 18.363], [6.664, 9.238, 13.428], [8.805, 4.219, 16.652], [3.033, 2.309, 15.337], [5.319, 3.253, 13.174], [2.596, 7.602, 11.982], [5.289, 5.866, 14.692], [1.822, 3.506, 18.982], [8.619, 8.143, 14.5], [9.946, 10.539, 18.695], [1.016, 2.565, 18.074], [7.34, 6.869, 12.719], [4.677, 5.713, 16.069], [7.289, 7.89, 13.91], [6.288, 2.367, 19.405], [1.556, 8.352, 11.089]]}, "run_times": ["melt and quench of 2 cells with the learned potential PET-MAD, 64 runs (171 atoms): 2,041 to 5,690 s each on 4 vCPUs (AMD EPYC, Intel Xeon).", "r²SCAN relaxation, 128 runs (171 atoms): 149 to 889 s each on 16 vCPUs (AMD EPYC, Intel Xeon).", "HSE06 single point, 4 runs (171 atoms): 454 to 640 s each on 16 vCPUs (AMD EPYC, Intel Xeon)."]}